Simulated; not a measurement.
{"formula": "Rh4Pd2In2C", "space_group": "P4/mmm", "property": "electric field gradients and quadrupole couplings", "method": {"name": "r²SCAN", "program": "our DFT code", "known_error": "In our tests on 74 crystals, 83 quadrupole couplings of various elements lay typically 10% from the measured ones, and within 25% four times in five, though small ones can be far off."}, "notes": ["The gradients are for atoms at rest. Vzz is the tensor's principal value of largest size. A coupling is the size of eQVzz/h, for the isotope's tabulated quadrupole moment Q (Stone, IAEA, INDC(NDS)-0833, 2021). A site's number counts its element's sites in the structure's order.", "Spin–orbit coupling is left out, which can move the gradients at and beside In. In our tests it moved some heavy elements' by next to nothing, and Bi's in Bi₂Se₃ by over half.", "The gradient at Pd is what is left of large parts that cancel. In our repeats of gradients over 0.3 × 10²¹ V/m² that passed our other checks, our DFT code's and VASP's sizes differed by over a quarter at 3 of 36 sites of Pd and 12 of 55 of Pt."], "caution": "Some of these results are doubtful; see the notes after them.", "values": {"sites": {"Rh1": {"Vzz_1e21_V_per_m2": 2.34, "asymmetry": 0.29}, "Rh2": {"Vzz_1e21_V_per_m2": 1.66, "asymmetry": 0.0}, "Pd": {"Vzz_1e21_V_per_m2": -3.76, "asymmetry": 0.55, "isotope": "105Pd", "quadrupole_coupling_size_MHz": 59.9, "highest_NQR_line_MHz": 17.1}, "In": {"Vzz_1e21_V_per_m2": 1.54, "asymmetry": 0.0, "Vzz_axis": "along c", "isotope": "115In", "quadrupole_coupling_size_MHz": 28.7, "highest_NQR_line_MHz": 4.78}, "C": {"Vzz_1e21_V_per_m2": -0.41, "asymmetry": 0.0}}}, "structure": {"cell": {"a": 4.081, "c": 7.871}, "sites": [["Rh", "2e", 0, 0.5, 0.5], ["Rh", "2g", 0, 0, 0.2479], ["Pd", "2f", 0, 0.5, 0], ["In", "2h", 0.5, 0.5, 0.2421], ["C", "1b", 0, 0, 0.5]], "relaxed_in": "r²SCAN", "starting_structure": "a calculated one, made by putting other elements into a structure from the Materials Project or the Crystallography Open Database and relaxing it with the learned potential PET-OMat"}, "ground_state": {"method": "r²SCAN", "program": "our DFT code", "energy_above_hull_meV_per_atom": 41, "magnetic_order": "none"}, "notes_on_the_results": {"notes": ["By Löwdin's projections, In's p orbital along the axis of Vzz holds 0.68 electrons, and the two across it 0.70 each on average. These counts move charge from anions to cations, so they compare only between sites with like neighbours, and to about 0.03 electron. In our tests an imbalance of under 0.2 electron followed the gradient poorly.", "At Rh1, Rh2, Pd and C, a coarser mesh of k-points may change the gradient by up to a quarter, or by 0.04 × 10²¹ V/m² where it is small."]}, "run_times": {"this_property": ["Our DFT code, r²SCAN single point with electric field gradients (9 atoms, 3,072 k-points): 15 s on 16 vCPUs (AMD EPYC).", "Our DFT code, r²SCAN single point with electric field gradients (9 atoms, 1,440 k-points): 22 s on 4 vCPUs (AMD EPYC).", "Our DFT code, r²SCAN single point (9 atoms, 648 k-points): 19 s on 4 vCPUs (AMD EPYC).", "Together these used 6.7 vCPU-minutes."]}}